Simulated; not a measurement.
{"formula": "C12H12Cl4N2O2U", "space_group": "P-1", "property": "effective masses", "method": {"name": "r²SCAN+rVV10 without spin–orbit coupling or phonons, as the bare bands' conductivity masses, averaged over each edge's carriers at 300 K", "program": "The DFT code and BoltzTraP2 26.3.1", "known_error": "We have no test on crystals of molecules or on bands as narrow as its electrons', whose masses depend strongly on the functional, and whose real carriers often hop as small polarons."}, "notes": ["A carrier's mass is the harmonic mean over directions.", "The distance to the next band is the least at one k-point, among the states within 0.1 eV of the edge.", "A density-of-states mass gives the effective density of states at 300 K, and can lie under the conductivity mass where a band isn't parabolic.", "Values are capped at 50 mₑ. A heavier mass is only rough, and the interpolation's noise can make it far too light.", "In reality an actinide's 5f bands are much changed by spin–orbit coupling and by correlation, which are left out, so the figures for any edge that is made of them are only a rough guide.", "Coordinates of k are in the reciprocal axes of the conventional cell.", "The remaining notes are on the crystal's structure and ground state.", "In a crystal of molecules, the gap in r²SCAN+rVV10 was typically 35 to 45% narrower than by G₀W₀ in our tests.", "With spin–orbit coupling a gap in r²SCAN+rVV10 is usually too narrow, so it needn't be nearer the real one than the gap without."], "caution": "Some of these results are doubtful; see the notes after them.", "structure": {"cell": {"a": 6.861, "b": 8.162, "c": 8.258, "alpha": 81.15, "beta": 74.78, "gamma": 65.74}, "sites": [["N", "2i", 0.4387, 0.3136, 0.7616], ["H", "2i", 0.1069, 0.7722, 0.5378], ["H", "2i", 0.1494, 0.3218, 0.4154], ["H", "2i", 0.2674, 0.5296, 0.914], ["H", "2i", 0.3322, 0.2534, 0.8202], ["H", "2i", 0.3869, 0.8978, 0.3947], ["H", "2i", 0.4672, 0.324, 0.2147], ["U", "1a", 0, 0, 0], ["C", "2i", 0.0998, 0.4579, 0.4512], ["C", "2i", 0.2393, 0.7013, 0.4371], ["C", "2i", 0.2595, 0.5386, 0.3837], ["C", "2i", 0.3922, 0.773, 0.3612], ["C", "2i", 0.4093, 0.471, 0.8146], ["C", "2i", 0.4425, 0.4512, 0.2578], ["O", "2i", 0.2217, 0.7979, 0.0366], ["Cl", "2i", 0.1632, 0.1962, 0.1147], ["Cl", "2i", 0.2351, 0.0384, 0.6939]], "relaxed_in": "r²SCAN+rVV10", "starting_structure": "a measured one from the Crystallography Open Database"}, "values": {"electron_mass_mₑ": "over 50", "electron_masses_by_direction_mₑ": {"at 24° from [10−1]": 31, "at 2° from [1−11]": "over 50", "at 14° from [011]": "over 50"}, "electron_density_of_states_mass_mₑ": 20, "effective_density_of_conduction_states_at_300_K_per_cm3": 2.3e+21, "conduction_bottom_at": "zone-boundary point k = (0, 0, 0.5)", "distance_to_the_next_conduction_band_eV": 0.01, "hole_mass_mₑ": 2.7, "hole_masses_by_direction_mₑ": {"at 2° from a": 0.94, "at 12° from [01−1]": 34, "at 10° from [1−1−1]": "over 50"}, "hole_density_of_states_mass_mₑ": 7.1, "effective_density_of_valence_states_at_300_K_per_cm3": 4.8e+20, "valence_top_at": "zone-boundary point k = (0, 0.5, 0.5)", "distance_to_the_next_valence_band_eV": 0.1}, "ground_state": {"method": "r²SCAN+rVV10", "program": "dft", "energy_above_hull_meV_per_atom": 175, "magnetic_order": "none"}, "notes_on_the_results": {"notes": ["Electrons, whose edge lies at the zone-boundary point k = (0, 0, 0.5): 30.6 mₑ at 24° from [10−1], 54 at 2° from [1−11] and 120 at 14° from [011], with a harmonic mean of 51. Their density-of-states mass, with all bands and valleys, is 20.2 mₑ. At the edge's own wavevector, the next band lies 0.15 eV higher. Among the states within 0.1 eV of the edge, that vertical distance falls to about 0.01 eV.", "Holes, whose edge lies at the zone-boundary point k = (0, 0.5, 0.5): 0.94 mₑ at 2° from a, 33.7 at 12° from [01−1] and 53 at 10° from [1−1−1], with a harmonic mean of 2.69. Their density-of-states mass, with all bands and valleys, is 7.12 mₑ. At the edge's own wavevector, the next band lies 0.22 eV lower. Among the states within 0.1 eV of the edge, that vertical distance falls to about 0.10 eV.", "HSE06 puts the conduction bottom at zone-boundary point k = (0, 0.5, 0), so the electrons' masses may differ from these.", "HSE06 puts the valence top at zone-boundary point k = (0, 0.5, 0), so the holes' masses may differ from these."]}, "run_times": {"this_property": ["r²SCAN+rVV10 single point with band energies, 6 runs (33 atoms, 24 k-points): from 9 s (bands at 2 k-points) to 32 s (bands at 320 k-points) on 16 vCPUs, summing to 2.0 min.", "BoltzTraP2, band interpolation and Boltzmann transport (33 atoms, 8 bands, 603 irreducible k-points): 8 s on 4 vCPUs (AMD EPYC).", "Together these used 33 vCPU-minutes."]}}